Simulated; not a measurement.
{"formula": "Ag2HgSnTeS3", "space_group": "Cm", "property": "phonon spectrum", "method": {"name": "harmonic phonons by finite displacements in r²SCAN+rVV10", "program": "The DFT code for the forces and phonopy 4.13 for the interpolation, with our own scripts for the force constants and sums", "known_error": "In our tests of r²SCAN on insulators without moments, the highest optical frequency at Γ, without any longitudinal shift, was typically 1.3% from the measured one (91 crystals) and the entropy at 298 K 1.2% (62), with nine in ten within about 6 and 4%, but one soft polar mode was 30% too low."}, "notes": ["The force constants are from frozen waves at 6 distinct wavevectors, on a superlattice that is at least 11 Å across. The softest waves were calculated again with more k-points.", "The band gap in r²SCAN+rVV10 is too small for Born charges, so the LO–TO splitting is left out near Γ, and the top of each band of modes may be too low. So may the highest frequency, and any gap between the bands may be too wide or not be real.", "The sums over the modes are given whether or not the crystal survives to each temperature, and leave out anharmonicity and thermal expansion.", "An instability between the calculated wavevectors could be missed, as could a weak one to a uniform strain.", "The Debye temperature is that of a Debye spectrum with the same mean frequency, and can lie far from the usual one, which rests on the sound waves.", "Wavevectors q are in the reciprocal axes of the conventional cell.", "The values leave out spin–orbit coupling.", "The remaining notes are on the crystal's structure and ground state.", "The ground state's two gaps alone don't show whether spin–orbit coupling has inverted the bands.", "r²SCAN+rVV10 puts Cu's and Ag's filled d levels too high, so such a compound's gap is typically 0.6 to 1.1 eV too narrow, and can close."], "caution": "Some of these results are doubtful; see the notes after them.", "values": {"has_imaginary_modes": false, "highest_frequency_cm-1": 343, "optical_frequencies_at_gamma_cm-1": [15, 27, 38, 40, 54, 58, 88, 101, 116, 122, 143, 180, 193, 211, 218, 232, 254, 255, 311, 315, 339], "frequencies_at_zone_boundary_cm-1": {"q = (0, 0, 1/2)": [16, 24, 24, 27, 27, 36, 46, 54, 82, 86, 110, 110, 120, 139, 178, 207, 210, 219, 238, 250, 254, 313, 320, 343], "q = (1/2, 1/2, 1/2)": [17, 26, 31, 34, 36, 48, 52, 59, 82, 90, 100, 111, 122, 139, 178, 201, 207, 231, 238, 246, 259, 310, 327, 343], "q = (1, 0, 0)": [18, 22, 23, 26, 32, 36, 47, 51, 80, 96, 98, 116, 117, 138, 184, 194, 215, 223, 229, 252, 256, 311, 323, 342], "q = (1/2, 1/2, 0)": [18, 27, 32, 33, 38, 47, 52, 59, 76, 88, 102, 116, 122, 141, 177, 201, 206, 232, 239, 247, 258, 311, 329, 340], "q = (1, 0, 1/2)": [20, 22, 25, 26, 32, 42, 44, 56, 85, 88, 105, 116, 117, 139, 181, 197, 205, 220, 225, 250, 265, 309, 320, 341]}, "dispersion_cm-1": {"(ζ, 0, 0)": {"ζ = 0": [0, 0, 0, 15, 27, 38, 40, 54, 58, 88, 101, 116, 122, 143, 181, 193, 211, 218, 232, 255, 255, 311, 315, 339], "ζ = 1/4*": [10, 18, 19, 28, 36, 37, 44, 56, 57, 89, 101, 115, 122, 143, 177, 197, 215, 217, 235, 249, 256, 311, 317, 339], "ζ = 1/2*": [14, 23, 26, 31, 34, 47, 52, 56, 71, 89, 100, 113, 120, 141, 176, 203, 208, 224, 237, 243, 257, 311, 321, 339], "ζ = 3/4*": [17, 25, 27, 29, 31, 42, 50, 53, 80, 91, 99, 115, 117, 139, 180, 197, 212, 227, 228, 250, 256, 311, 323, 341], "ζ = 1": [18, 22, 23, 26, 32, 36, 47, 51, 80, 96, 98, 116, 117, 138, 184, 194, 215, 223, 229, 252, 256, 311, 323, 342]}, "(0, ζ, 0)": {"ζ = 0": [0, 0, 0, 15, 27, 38, 40, 54, 58, 88, 101, 116, 122, 143, 181, 193, 211, 218, 232, 255, 255, 311, 315, 339], "ζ = 1/4": [10, 17, 18, 27, 33, 41, 41, 53, 61, 88, 105, 117, 123, 142, 180, 202, 210, 221, 239, 254, 257, 312, 333, 338], "ζ = 1/2*": [15, 23, 27, 31, 37, 42, 46, 57, 69, 89, 102, 118, 122, 140, 182, 201, 207, 220, 240, 254, 259, 310, 326, 341], "ζ = 3/4*": [18, 23, 25, 32, 36, 39, 46, 54, 78, 93, 99, 117, 119, 138, 183, 197, 213, 220, 235, 253, 258, 311, 325, 341], "ζ = 1": [18, 22, 23, 26, 32, 36, 47, 51, 80, 96, 98, 116, 117, 138, 184, 194, 215, 223, 229, 252, 256, 311, 323, 342]}, "(0, 0, ζ)": {"ζ = 0": [0, 0, 0, 15, 27, 38, 40, 54, 58, 88, 101, 116, 122, 143, 181, 193, 211, 218, 232, 255, 255, 311, 315, 339], "ζ = 1/8*": [2, 10, 18, 21, 29, 36, 40, 53, 57, 89, 102, 116, 122, 142, 180, 195, 212, 218, 233, 254, 255, 311, 315, 339], "ζ = 1/4*": [9, 18, 23, 26, 32, 35, 46, 56, 56, 90, 105, 115, 121, 141, 179, 198, 215, 216, 235, 252, 255, 312, 317, 341], "ζ = 3/8*": [14, 22, 26, 27, 27, 36, 47, 54, 71, 89, 108, 112, 120, 140, 178, 203, 213, 218, 237, 251, 254, 312, 319, 343], "ζ = 1/2": [16, 24, 24, 27, 27, 36, 46, 54, 82, 86, 110, 110, 120, 139, 178, 207, 210, 219, 238, 250, 254, 313, 320, 343]}}, "density_of_states": {"bin_width_cm-1": 20, "percent_of_modes": [4, 17, 12, 3, 6, 10, 5, 2, 3, 3, 7, 7, 8, 1, 0, 5, 4, 4]}, "mean_frequency_cm-1": 144, "mean_frequency_by_element_cm-1": {"Ag": 70, "Hg": 55, "Sn": 137, "Te": 108, "S": 237}, "debye_temperature_of_the_mean_frequency_K": 276, "widest_gap_cm-1": 44, "branch_groups": [{"branches": 13, "range_cm-1": [0, 123], "kinetic_energy_percent": {"Ag": 43, "Hg": 21, "Sn": 15, "Te": 14}}, {"branches": 1, "range_cm-1": [138, 143], "kinetic_energy_percent": {"Te": 67, "Hg": 25}}, {"branches": 1, "range_cm-1": [175, 184], "kinetic_energy_percent": {"Sn": 46, "Te": 44}}, {"branches": 6, "range_cm-1": [193, 265], "kinetic_energy_percent": {"S": 90}}, {"branches": 2, "range_cm-1": [309, 329], "kinetic_energy_percent": {"S": 86, "Sn": 13}}, {"branches": 1, "range_cm-1": [339, 343], "kinetic_energy_percent": {"S": 80, "Sn": 19}}], "zero_point_energy_meV_per_atom": 26.8, "vibrational_free_energy_meV_per_atom": {"50 K": 24, "100 K": 16, "200 K": -13, "298 K": -53, "600 K": -218, "1000 K": -496}, "vibrational_entropy_J_per_K_mol_atoms": {"50 K": 10.7, "100 K": 20.5, "200 K": 34.3, "298 K": 43.4, "600 K": 60.3, "1000 K": 72.9}, "isochoric_heat_capacity_J_per_K_mol_atoms": {"50 K": 11.2, "100 K": 17.2, "200 K": 22.1, "298 K": 23.5, "600 K": 24.6, "1000 K": 24.8}, "isochoric_specific_heat_at_298_K_J_per_g_K": 0.248, "mean_on_site_force_constant_N_per_m": {"Ag": 49, "Hg": 62, "Sn": 194, "Te": 110, "S": 118}, "rms_displacement_along_one_axis_at_298_K_Å": null, "rms_displacement_along_one_axis_at_0_K_Å": null, "rms_displacement_by_axis_at_298_K_Å": null}, "structure": {"cell": {"a": 8.44, "b": 8.132, "c": 7.344, "beta": 124.21}, "sites": [["Ag", "4b", 0, 0.204, 0], ["Hg", "2a", 0.4547, 0, 0.4688], ["Sn", "2a", 0.9543, 0, 0.4653], ["Te", "2a", 0.3462, 0, 0.7582], ["S", "2a", 0.8293, 0, 0.6902], ["S", "4b", 0.3541, 0.2622, 0.2224]], "relaxed_in": "r²SCAN+rVV10", "starting_structure": "a calculated one from the Open Quantum Materials Database"}, "ground_state": {"method": "r²SCAN+rVV10", "program": "dft", "energy_above_hull_meV_per_atom": 49, "magnetic_order": "none"}, "notes_on_the_results": {"notes": ["With so small a gap the electrons are smeared by 0.15 eV, as a metal's are, which can put some of them across it.", "No mode is imaginary at the wavevectors that were calculated. Between them the interpolation dips to 6i cm⁻¹ in a few modes, which is probably its own error. Calculated directly at q = (0, 1/4, 0), where it gave 4i, the lowest mode is 10 cm⁻¹.", "The zone's boundary is listed only where a wave doubles the cell. The softest mode there has 50% of its kinetic energy on Hg, 30% on Ag and 12% on Te, and moves the atoms mostly along b. Hg moves furthest.", "The displacements are unsettled and may be far off, and the sums at 50 to 200 K are less sure than the rest, since they rest on the longest waves, which the interpolation makes too soft.", "The dispersion's lines are in the reciprocal axes of the conventional cell, and run from Γ up to the wave that doubles the primitive cell. A point with * is interpolated, which is least sure for the lowest branches, and can make a real mode imaginary. Here the interpolation may well make the lowest modes too soft. Without the LO–TO splitting, its longitudinal modes may be too low at ζ = 0, and any interpolated point is less sure."]}, "run_times": {"this_property": ["r²SCAN+rVV10 single point, 188 runs: from 22 s (8 atoms, 480 k-points) to 7.8 min (64 atoms, 60 k-points) on 16 vCPUs (AMD EPYC), summing to 4.8 h.", "phonopy, phonon spectrum and thermal properties from given force constants (8 atoms): 3 s on 4 vCPUs (AMD EPYC).", "phonopy, phonon density of states from given force constants (8 atoms): 2 s on 4 vCPUs (AMD EPYC).", "phonopy, phonon dispersion from given force constants (8 atoms): 2 s on 4 vCPUs (AMD EPYC).", "Together these used 77 vCPU-hours."]}}